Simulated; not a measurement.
{"formula": "LiGaCr4S8", "space_group": "F-43m", "property": "magnetic ordering temperature, exchange couplings and magnons", "method": {"name": "r²SCAN fit to collinear orders' energies, with a classical Monte Carlo", "program": "The DFT code and UppASD 6.0.2", "known_error": "On insulators in our tests, it came within a quarter of the measured ordering temperature for 8 of 17, and was mostly too high."}, "notes": ["The couplings are from the energies of collinear orders, with the relaxed crystal held. 11 runs were made, in cells of up to 28 atoms. The k-meshes have 25 to 64 points.", "The Curie–Weiss temperature is much rougher than an ordering temperature, and can have the wrong sign where couplings compete.", "A coupling's neighbours are the number of such pairs that an atom of its first site has, on average.", "With the same couplings, quantum spins S would have mean-field and Curie–Weiss temperatures (S + 1)/S times as large as these classical ones.", "For Cr, Mn, Fe and Ni, r²SCAN's couplings are about 1.2 to 2.2 times too strong (judging by Alaei et al., arXiv:2504.15764). Classical spins order too low, which partly hides that in the temperature.", "The remaining notes are on the crystal's structure and ground state.", "r²SCAN can choose the wrong magnetic order, or give one to a crystal that really has none."], "caution": "Some of these results are doubtful; see the notes after them.", "structure": {"cell": {"a": 10.023}, "sites": [["Li", "4a", 0, 0, 0], ["Ga", "4c", 0.25, 0.25, 0.25], ["Cr", "16e", 0.6287, 0.6287, 0.6287], ["S", "16e", 0.383, 0.383, 0.383], ["S", "16e", 0.8639, 0.8639, 0.8639]], "relaxed_in": "r²SCAN", "starting_structure": "a calculated one from the Materials Project"}, "values": {"neel_temperature_K": null, "mean_field_temperature_K": 165, "curie_weiss_temperature_K": 139, "model_keeps_the_order": true, "magnon_bandwidth_meV": 42, "mean_spins_with_what_they_induce_μB": {"Cr": 3.0}, "chief_couplings": [{"pair": "Cr–Cr", "distance_Å": 3.44, "neighbours": 3, "spins": "parallel", "J_meV": 13.7}, {"pair": "Cr–Cr", "distance_Å": 3.65, "neighbours": 3, "spins": "67% opposed", "J_meV": 2.6}, {"pair": "Cr–Cr", "distance_Å": 6.14, "neighbours": 12, "spins": "67% opposed", "J_meV": -0.07}, {"pair": "Cr–Cr", "distance_Å": 7.09, "neighbours": 6, "spins": "67% opposed", "J_meV": -1.4}, {"pair": "Cr–Cr", "distance_Å": 7.09, "neighbours": 6, "spins": "67% opposed", "J_meV": -0.7}]}, "ground_state": {"method": "r²SCAN", "program": "dft", "energy_above_hull_meV_per_atom": 0, "magnetic_order": "antiferromagnetic"}, "notes_on_the_results": {"notes": ["They are fitted to E = −Σ J e·e over pairs of unit vectors, so a positive J favours parallel spins. There are 5 couplings, out to 7.1 Å, which take in those of longer bonds. The fit misses the energies by 0.19 meV per spin, where those energies span 36 meV per spin.", "All of one atom's couplings add up to: Cr +42.7 meV. In such a sum each counts as positive where it favours this order. In the model, parallel spins lie 3.3 meV per spin above this order, with the structure held.", "In the model this order is stable against every small turn, so no spiral, canting or other order lies lower.", "In a classical Monte Carlo (UppASD) it orders at 8.7 K, against 165 K in mean field. In two directions or three the order has next to no stiffness against a slow twist, since its couplings are weak there, or cancel. The Monte Carlo's figure then rests on what little holds the order together, and on the shape of the sample that was simulated, so it isn't given as a value. Whether and where the real crystal orders would also depend on quantum fluctuations and on the anisotropy, which is left out.", "The magnons are from linear spin-wave theory without anisotropy, and long waves travel at 1.4 km/s in the fastest direction. The long waves' speed in the slowest direction couldn't be settled. But the long waves depend too much on distant couplings for that to be given as a value.", "The remaining notes are on the crystal's structure and ground state.", "Without a U, the gap in r²SCAN of a compound with moments on an open d shell can be several times too narrow."]}, "run_times": {"this_property": ["r²SCAN single point, 8 runs (spin-polarised): from 15 s (14 atoms, 4×4×4 k-mesh) to 42 s (28 atoms, 36 k-points) on 4 vCPUs (Intel Xeon), summing to 3.5 min.", "r²SCAN single point, 3 runs (28 atoms, spin-polarised): from 8 s (25 k-points) to 9 s (36 k-points) on 16 vCPUs (AMD EPYC), summing to 25 s.", "UppASD, classical Heisenberg Monte Carlo temperature scan with the model's ground state and spin waves (8 spins and 120 couplings per cell, supercells of some thousands of spins): 32 s on 16 vCPUs (AMD EPYC).", "Together these used 29 vCPU-minutes."]}}